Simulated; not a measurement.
{"formula": "Li2GeF6", "space_group": "P4_2/mnm", "property": "Bader charges", "method": {"name": "r²SCAN, with Bader's analysis of the density", "program": "our DFT code", "known_error": "In our tests on over 100 crystals, our DFT code's and VASP's mean charges of an element differed by 0.01 e in the median, and by about 0.3 e at most, in perchlorates, where our DFT code's match a calculation with all the electrons."}, "notes": ["A Bader charge is not an oxidation state: in a salt it's usually smaller, and in an alloy it also counts how the atoms share the space.", "Our own script averages the atoms' charges, and gives any maximum of the density on a bond between two like atoms of a non-metal or metalloid to those atoms.", "The remaining notes are on the crystal's structure and ground state.", "The gap of a halide in r²SCAN is typically 25 to 35% too narrow, by our tests."], "values": {"mean_charges_e": {"Li": 0.92, "Ge": 2.81, "F": -0.78}, "mean_basin_volumes_Å3": {"Li": 2.9, "Ge": 5.4, "F": 13.3}}, "structure": {"cell": {"a": 4.558, "c": 8.756}, "sites": [["Li", "4e", 0, 0, 0.3384], ["Ge", "2a", 0, 0, 0], ["F", "4f", 0.2805, 0.2805, 0], ["F", "8j", 0.3096, 0.3096, 0.3493]], "relaxed_in": "r²SCAN", "starting_structure": "a calculated one from the Materials Project"}, "ground_state": {"method": "r²SCAN", "program": "our DFT code", "energy_above_hull_meV_per_atom": 0, "magnetic_order": "none"}, "run_times": {"this_property": ["Our DFT code, r²SCAN single point with Bader charges (18 atoms, 192 k-points): 11 s on 4 vCPUs (AMD EPYC)."]}}